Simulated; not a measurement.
{"material": "amorphous Sc₀.₉Ti₀.₁O₁.₅₅ on 4H-SiC", "family": "amorphous insulators on GaN and silicon carbide", "design": {"channel": "4H-SiC", "host": "Sc", "guest": "Ti", "share": 0.1, "nitrogen": 0}, "what": "one cell of amorphous Sc₀.₉Ti₀.₁O₁.₅₅", "formula": "Sc38Ti4O65", "method": "Quenched from the melt with the learned potential PET-MAD, which also gave the vibrations, and relaxed with its cell in r²SCAN (our DFT code). The gap with vibrations is from one snapshot, so its difference from the gap at rest is noisy. A gap is at Γ. It passes over one filled level for every 20 anions, and up to as many empty ones that are spread over fewer than ten atoms. Our DFT code is version 0.2.0, and VASP is version 6.6.1, in our patched build r10. PET-MAD gives forces in two ways, as the gradient of its energy and by a quicker direct prediction, which needn't agree with it. This cell was quenched with the gradient, and the glasses in the method's own check against measurements with the direct forces. The optical permittivity is from r²SCAN in VASP.", "check_against_measurements": {"summary": "Barriers for holes were compared with 18 photoemission values from three groups, mostly of simple oxides on GaN. A change of insulator within one group's values was 0.63 eV off, against 1.03 eV for predicting no change, but among the metal oxides alone it was hardly better than predicting no change. Barriers for electrons failed the same check (1.6 eV off, no better than no change), and oxynitrides, the interface's own dipole and the other properties are unchecked.", "properties": {"barrier for holes": {"bar": "missed, with an error in a change of 0.63 eV, where 0.5 was allowed and predicting no change gives 1.03", "least_change_taken_as_resolved": "0.65 eV"}}, "failed": {"barrier for electrons": "an error in a change of 1.63 eV, against a bar of 0.50 and 1.60 for predicting no change"}}, "known_limit": "Against 12 measured cases on GaN and SiC, ten of this method's conduction edges were within about 0.8 eV, as often high as low. MgO's was about 3 eV too low, and that of an oxide of Al and Ti 1.5 eV too high. So a change in the barrier for electrons between insulators was no better than predicting none.", "caveats": ["By our own rule, a cell is partly crystallised if its cations' strongest Bragg peak is over half a perfect crystal's. Glassy ones have 0.15 to 0.4 of it, and some lie between.", "The hybrid's gaps of these glasses can miss those of real films by about 2 eV either way. Silica's is 9.9 eV against a measured 8.9 (Afanas'ev and Stesmans, 2000), and MgO's barriers on GaN are 2.3 eV for holes and 0.1 for electrons, against a measured 1.2 and 2.8 (Supardan and colleagues, 2019)."], "quench_ps": 14.7, "partly_crystallised": false, "density_g_cm3": 3.737, "optical_permittivity_zz": 4.275, "gap_ev": {"r2scan": 3.786, "hse06": 5.039, "dielectric_dependent_pbe0": 5.653, "dielectric_dependent_pbe0_with_vibrations": 5.457}, "cations": {"Sc": {"anions_around": 6.0, "median_bond_angstrom": 2.117}, "Ti": {"anions_around": 5.25, "median_bond_angstrom": 1.917}}, "largest_force_left_ev_angstrom": 0.026, "structure_from_learned_potential": {"lattice_angstrom": [[10.96, 0.0, 0.0], [0.0, 10.96, 0.0], [0.0, 0.0, 10.96]], "sites_fractional": [["Sc", 0.1143, 0.006, 0.906], ["Sc", 0.707, 0.565, 0.8735], ["Sc", 0.0391, 0.6224, 0.9065], ["Ti", 0.4221, 0.0825, 0.7879], ["O", 0.2641, 0.9852, 0.3611], ["Sc", 0.1589, 0.3834, 0.4622], ["Ti", 0.137, 0.0884, 0.303], ["Sc", 0.3727, 0.5719, 0.4959], ["O", 0.3536, 0.2503, 0.0653], ["O", 0.7186, 0.9596, 0.8688], ["O", 0.066, 0.5224, 0.5325], ["Sc", 0.3538, 0.0639, 0.0678], ["O", 0.4233, 0.4882, 0.1166], ["Sc", 0.2272, 0.6028, 0.2151], ["O", 0.8518, 0.0466, 0.5159], ["O", 0.5423, 0.5464, 0.4686], ["O", 0.8282, 0.719, 0.3194], ["O", 0.0338, 0.3186, 0.719], ["O", 0.962, 0.6357, 0.7294], ["Sc", 0.373, 0.8411, 0.5899], ["O", 0.7148, 0.0682, 0.1024], ["Sc", 0.1369, 0.1756, 0.6716], ["O", 0.5417, 0.4833, 0.8356], ["O", 0.5699, 0.7596, 0.2662], ["O", 0.3499, 0.1652, 0.6239], ["Sc", 0.8391, 0.0417, 0.7129], ["Sc", 0.1432, 0.8263, 0.424], ["Sc", 0.9294, 0.4684, 0.6382], ["O", 0.6694, 0.7132, 0.7746], ["Sc", 0.0103, 0.3802, 0.188], ["Sc", 0.8712, 0.8901, 0.3993], ["O", 0.2166, 0.6678, 0.8398], ["O", 0.8049, 0.4315, 0.7909], ["O", 0.471, 0.0156, 0.2], ["O", 0.8061, 0.3221, 0.5541], ["O", 0.2501, 0.2261, 0.3361], ["Sc", 0.668, 0.6606, 0.3997], ["O", 0.0763, 0.2046, 0.9625], ["O", 0.6703, 0.5392, 0.054], ["Sc", 0.3792, 0.5869, 0.804], ["Sc", 0.05, 0.8062, 0.6958], ["O", 0.4012, 0.6737, 0.6502], ["O", 0.4565, 0.9288, 0.731], ["O", 0.3454, 0.7426, 0.1594], ["Sc", 0.5113, 0.6558, 0.1075], ["Sc", 0.7381, 0.3977, 0.1616], ["O", 0.3312, 0.7489, 0.4241], ["Sc", 0.6632, 0.1232, 0.9425], ["O", 0.5224, 0.2278, 0.8224], ["O", 0.9939, 0.3926, 0.3658], ["Sc", 0.4155, 0.8635, 0.3024], ["O", 0.9771, 0.7848, 0.5136], ["O", 0.8398, 0.8446, 0.1229], ["O", 0.7074, 0.8189, 0.5157], ["O", 0.0495, 0.4461, 0.946], ["Sc", 0.8639, 0.8533, 0.937], ["Sc", 0.8058, 0.6637, 0.1348], ["O", 0.2882, 0.4822, 0.3516], ["O", 0.4718, 0.966, 0.4689], ["O", 0.185, 0.4132, 0.1509], ["O", 0.7447, 0.2696, 0.3133], ["Ti", 0.9776, 0.14, 0.0878], ["Ti", 0.2613, 0.755, 0.9851], ["Sc", 0.413, 0.3342, 0.6918], ["O", 0.8093, 0.5756, 0.5264], ["Sc", 0.4869, 0.3731, 0.9775], ["Sc", 0.6426, 0.3847, 0.4359], ["O", 0.6132, 0.2798, 0.0788], ["O", 0.8628, 0.6643, 0.9574], ["O", 0.2637, 0.9194, 0.9858], ["O", 0.6656, 0.1006, 0.654], ["O", 0.3255, 0.405, 0.8566], ["Sc", 0.8007, 0.7233, 0.6443], ["O", 0.0383, 0.0433, 0.7392], ["Sc", 0.5717, 0.8449, 0.8675], ["Sc", 0.9345, 0.3187, 0.8766], ["O", 0.0329, 0.9565, 0.343], ["Sc", 0.6227, 0.1539, 0.2367], ["O", 0.2992, 0.4258, 0.5892], ["Sc", 0.2036, 0.3449, 0.976], ["O", 0.0528, 0.8292, 0.8865], ["O", 0.4904, 0.028, 0.9404], ["O", 0.2683, 0.1126, 0.8396], ["O", 0.9016, 0.5184, 0.1846], ["Sc", 0.9005, 0.2177, 0.4323], ["O", 0.8845, 0.2872, 0.0703], ["O", 0.1971, 0.8672, 0.602], ["Sc", 0.652, 0.9933, 0.5095], ["O", 0.7008, 0.9982, 0.3306], ["O", 0.1429, 0.6654, 0.0626], ["O", 0.084, 0.1982, 0.499], ["O", 0.4265, 0.708, 0.9365], ["Sc", 0.6937, 0.2819, 0.7], ["O", 0.1551, 0.074, 0.1385], ["O", 0.9882, 0.1822, 0.2562], ["Sc", 0.677, 0.9031, 0.1669], ["O", 0.6826, 0.5056, 0.2947], ["O", 0.6291, 0.7817, 0.0314], ["Sc", 0.3547, 0.3498, 0.2332], ["O", 0.9464, 0.0141, 0.9935], ["O", 0.8766, 0.8655, 0.7296], ["O", 0.5599, 0.3377, 0.5935], ["Sc", 0.9547, 0.5911, 0.3913], ["O", 0.4944, 0.2531, 0.3461], ["O", 0.1035, 0.6765, 0.3208], ["Sc", 0.379, 0.13, 0.4366], ["O", 0.8026, 0.1897, 0.8321]]}, "structure_after_r2scan": {"lattice_angstrom": [[10.969, -0.058, -0.236], [-0.058, 10.89, -0.112], [-0.236, -0.112, 10.942]], "sites_fractional": [["Sc", 0.1106, 0.0186, 0.9292], ["Sc", 0.696, 0.5583, 0.8655], ["Sc", 0.0265, 0.6144, 0.9139], ["Ti", 0.4127, 0.0945, 0.7917], ["O", 0.2687, 0.9814, 0.3652], ["Sc", 0.1584, 0.3849, 0.4558], ["Ti", 0.144, 0.0728, 0.2823], ["Sc", 0.3882, 0.5806, 0.5001], ["O", 0.3543, 0.2529, 0.0699], ["O", 0.7117, 0.9534, 0.8746], ["O", 0.065, 0.5164, 0.5341], ["Sc", 0.3628, 0.0646, 0.0621], ["O", 0.417, 0.4939, 0.1305], ["Sc", 0.2362, 0.5967, 0.2116], ["O", 0.8682, 0.0463, 0.5118], ["O", 0.5598, 0.5645, 0.482], ["O", 0.8316, 0.718, 0.3175], ["O", 0.0469, 0.332, 0.75], ["O", 0.9548, 0.6292, 0.7316], ["Sc", 0.3752, 0.8496, 0.5864], ["O", 0.7393, 0.0834, 0.1029], ["Sc", 0.1439, 0.1906, 0.6899], ["O", 0.5292, 0.4774, 0.8202], ["O", 0.5719, 0.7678, 0.2568], ["O", 0.3453, 0.1752, 0.6335], ["Sc", 0.8579, 0.0384, 0.7063], ["Sc", 0.1456, 0.8163, 0.4237], ["Sc", 0.9391, 0.4606, 0.6431], ["O", 0.6746, 0.7123, 0.7691], ["Sc", 0.0087, 0.3816, 0.1632], ["Sc", 0.8808, 0.8876, 0.3978], ["O", 0.1909, 0.6676, 0.8167], ["O", 0.8005, 0.4258, 0.7908], ["O", 0.4865, 0.0067, 0.1886], ["O", 0.824, 0.3177, 0.56], ["O", 0.2374, 0.2191, 0.3403], ["Sc", 0.6669, 0.6757, 0.3903], ["O", 0.053, 0.2059, 0.9957], ["O", 0.6502, 0.53, 0.0439], ["Sc", 0.3464, 0.5775, 0.7836], ["Sc", 0.0646, 0.7892, 0.7046], ["O", 0.4089, 0.6905, 0.6575], ["O", 0.4525, 0.9446, 0.7297], ["O", 0.3412, 0.7508, 0.158], ["Sc", 0.4962, 0.6622, 0.0998], ["Sc", 0.7281, 0.4004, 0.1654], ["O", 0.3387, 0.7489, 0.4213], ["Sc", 0.6606, 0.1247, 0.9351], ["O", 0.5333, 0.2244, 0.8134], ["O", 0.0023, 0.3864, 0.3492], ["Sc", 0.4145, 0.8666, 0.2974], ["O", 0.9834, 0.7752, 0.5128], ["O", 0.8264, 0.8429, 0.1194], ["O", 0.7191, 0.8222, 0.5114], ["O", 0.0377, 0.4448, 0.9729], ["Sc", 0.8622, 0.8485, 0.9336], ["Sc", 0.794, 0.6624, 0.134], ["O", 0.2978, 0.4779, 0.3614], ["O", 0.4786, 0.9706, 0.4671], ["O", 0.1887, 0.4086, 0.1537], ["O", 0.7425, 0.2807, 0.3209], ["Ti", 0.9075, 0.1334, 0.0944], ["Ti", 0.2474, 0.7574, 0.9694], ["Sc", 0.4385, 0.3475, 0.6951], ["O", 0.809, 0.5614, 0.5187], ["Sc", 0.4807, 0.388, 0.9881], ["Sc", 0.6802, 0.4175, 0.4546], ["O", 0.6011, 0.2747, 0.0847], ["O", 0.8537, 0.6581, 0.9592], ["O", 0.2744, 0.921, 0.9621], ["O", 0.6835, 0.0947, 0.6461], ["O", 0.3204, 0.4033, 0.869], ["Sc", 0.8047, 0.718, 0.6423], ["O", 0.0427, 0.0589, 0.7539], ["Sc", 0.5666, 0.8403, 0.8529], ["Sc", 0.9294, 0.316, 0.8863], ["O", 0.0406, 0.9421, 0.333], ["Sc", 0.6181, 0.1599, 0.2419], ["O", 0.3168, 0.4565, 0.6165], ["Sc", 0.1999, 0.3285, 0.9775], ["O", 0.0574, 0.8263, 0.8994], ["O", 0.494, 0.0364, 0.9391], ["O", 0.264, 0.1359, 0.8586], ["O", 0.8937, 0.5184, 0.1862], ["Sc", 0.9106, 0.2178, 0.4292], ["O", 0.8567, 0.2976, 0.068], ["O", 0.1991, 0.8613, 0.6039], ["Sc", 0.6607, 0.9941, 0.498], ["O", 0.7074, 0.003, 0.3222], ["O", 0.1479, 0.657, 0.0562], ["O", 0.0799, 0.2251, 0.5212], ["O", 0.4023, 0.6927, 0.9298], ["Sc", 0.7043, 0.2721, 0.6939], ["O", 0.1871, 0.051, 0.1314], ["O", 0.9841, 0.1605, 0.2456], ["Sc", 0.6668, 0.9092, 0.155], ["O", 0.6767, 0.5174, 0.2915], ["O", 0.6122, 0.7797, 0.0211], ["Sc", 0.3516, 0.3428, 0.2397], ["O", 0.9428, 0.0062, 0.9961], ["O", 0.8871, 0.862, 0.7312], ["O", 0.5734, 0.337, 0.5827], ["Sc", 0.9561, 0.584, 0.3837], ["O", 0.4798, 0.2323, 0.3383], ["O", 0.1094, 0.6618, 0.3195], ["Sc", 0.3746, 0.1297, 0.4441], ["O", 0.806, 0.1807, 0.8351]]}, "run_times": ["r²SCAN and HSE06 on the channel's crystal in our DFT code (8 atoms): 8 s on 16 vCPUs (Intel Xeon).", "melt and quench of the insulator on the channel with PET-MAD, 10 runs (282 atoms): 855 to 9,969 s each on 16 vCPUs (AMD EPYC, Intel Xeon).", "r²SCAN relaxation of the stack in our DFT code, 10 runs (378 atoms): 198 to 500 s each on 16 vCPUs (AMD EPYC, Intel Xeon).", "melt, quench and vibrations of the glass with PET-MAD, on its energy's gradient, 6 runs (107 atoms): 2,995 to 6,033 s each on 4 vCPUs (AMD EPYC).", "r²SCAN relaxation of the glass in our DFT code, 6 runs (107 atoms): 121 to 262 s each on 16 vCPUs (AMD EPYC, Intel Xeon).", "levels of the glass in our DFT code, once with HSE06 and twice with dielectric-dependent PBE0, 6 runs (107 atoms): 258 to 455 s each on 16 vCPUs (AMD EPYC, Intel Xeon)."]}